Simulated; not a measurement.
{"formula": "RhPt4", "space_group": "R-3m", "property": "plasma frequency and Fermi velocity", "method": {"name": "r²SCAN", "program": "The DFT code and BoltzTraP2 26.3.1", "known_error": "In our tests on 28 metals, its plasma frequencies missed the measured ones by 13% in the median and were mostly too high, most of all in the magnets Fe and FeSn, at 1.7 and 2.6 times the measured."}, "notes": ["BoltzTraP2 interpolated the bands from 3000 irreducible k-points. The sums over the Fermi surface are at 300 K, without spin–orbit coupling. The plasma frequency is Drude's, unscreened. All electrons are taken to have one mean free path λ, which isn't calculated. Correlations that make electrons heavier are left out.", "These are the figures of the magnetic order that is given, and can change much with that order.", "The remaining notes are on the crystal's structure and ground state.", "Another structure of this formula, one from Alexandria in space group I4/m, lies 10 meV per atom below the crystal.", "The magnetic orders were compared without spin–orbit coupling, which is strong on Rh, and can change which is lowest.", "r²SCAN can give a metal moments that are too large, or that the real one lacks, and can choose the wrong order."], "caution": "The crystal's structure or ground state is in some doubt; see the notes after the results.", "values": {"plasma_frequency_eV": 6.82, "rms_fermi_velocity_1e5_m_per_s": 4.67, "resistivity_times_mean_free_path_1e-16_ohm_m2": 5.64, "lowest_plasma_frequency_eV": 5.18, "highest_plasma_frequency_eV": 7.5, "resistivity_times_mean_free_path_along_best_axis_1e-16_ohm_m2": 4.61, "resistivity_times_mean_free_path_along_worst_axis_1e-16_ohm_m2": 10.1}, "structure": {"cell": {"a": 2.766, "c": 34.095}, "sites": [["Rh", "3a", 0, 0, 0], ["Pt", "6c", 0, 0, 0.2006], ["Pt", "6c", 0, 0, 0.398]], "relaxed_in": "r²SCAN", "starting_structure": "a calculated one from the Alexandria database"}, "ground_state": {"method": "r²SCAN", "program": "dft", "energy_above_hull_meV_per_atom": 10, "magnetic_order": "antiferromagnetic", "kind_of_order_is_decided_in_this_method": false}, "notes_on_the_results": {"notes": ["The plasma frequency is 7.50 eV in the ab plane and 5.18 along c, with a root mean square of 6.82. On their own k-mesh, these sums have 1.23 states per eV and atom at the Fermi level.", "The resistivity times λ is 4.61 × 10⁻¹⁶ Ω m² in the ab plane and 10.1 along c, with a harmonic mean of 5.64.", "The remaining notes are on the crystal's structure and ground state.", "The magnetic order is undecided, since the lowest states are too close to rank with confidence."]}, "run_times": {"this_property": ["r²SCAN single point with band energies, 19 runs (10 atoms, 784 k-points, spin-polarised): from 13 s (bands at 140 k-points) to 2.1 min (bands at 347 k-points) on 16 vCPUs, summing to 9.6 min.", "BoltzTraP2, band interpolation and Boltzmann transport, 5 runs (10 atoms): from 24 s (44 bands, 65 irreducible k-points) to 95 s (46 bands, 3,000 irreducible k-points) on 4 vCPUs (Intel Xeon), summing to 3.6 min.", "Together these used 2.8 vCPU-hours."]}}